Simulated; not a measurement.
{"formula": "Ba2ZnTeSe5", "space_group": "Cmc2_1", "property": "refractive index and optical absorption", "method": {"name": "r²SCAN+rVV10 by independent particles, moved to HSE06's gap, without excitons, local fields, phonons or spin–orbit coupling", "program": "dft", "known_error": "In our tests on 54 crystals with direct gaps over 1.2 eV, it missed the refractive index measured below the gap by 3% on average, while Abbe numbers were about a quarter too high, and absorption near the edge was often only half the measured."}, "notes": ["If p, d or f levels of Te form a band edge, spin–orbit coupling mixes them, which can brighten a weak or forbidden transition, though not one that parity forbids, and can shrink the spread between polarisations.", "The remaining notes are on the crystal's structure and ground state.", "The ground state's two gaps alone don't show whether spin–orbit coupling has inverted the bands.", "With spin–orbit coupling a gap in r²SCAN+rVV10 is usually too narrow, unless the bands are inverted, so it needn't be nearer the real one than the gap without."], "caution": "Some of these results are doubtful; see the notes after them.", "values": {"refractive_index_at_long_wavelengths": 3.17, "electronic_permittivity": 10.1, "refractive_index_at_589_nm": 4.21, "refractive_index_at_589_nm_by_polarisation": {"along a": 5.15, "along b": 3.52, "along c": 3.85}, "birefringence_at_long_wavelengths": 0.407, "birefringence_at_589_nm": 1.622, "abbe_number": null, "onset_of_direct_absorption_at_1_per_μm_eV": 1.36, "onset_above_band_gap_eV": 0.57, "onset_of_direct_absorption_at_10_per_μm_eV": 2.0, "direct_absorption_at_589_nm_per_μm": 18, "efficiency_of_an_ideal_solar_cell_0.5_μm_thick_by_direct_absorption_percent": 19.6}, "structure": {"cell": {"a": 4.24, "b": 18.954, "c": 12.879}, "sites": [["Ba", "4a", 0, 0.1035, 0], ["Ba", "4a", 0, 0.124, 0.3832], ["Zn", "4a", 0, 0.4386, 0.2388], ["Te", "4a", 0, 0.2163, 0.6692], ["Se", "4a", 0, 0.0591, 0.6394], ["Se", "4a", 0, 0.2759, 0.0237], ["Se", "4a", 0, 0.303, 0.3167], ["Se", "4a", 0, 0.355, 0.6891], ["Se", "4a", 0, 0.5003, 0.4005]], "relaxed_in": "r²SCAN+rVV10", "starting_structure": "a calculated one from the Alexandria database"}, "ground_state": {"method": "r²SCAN+rVV10", "program": "dft", "energy_above_hull_meV_per_atom": 38, "magnetic_order": "none"}, "notes_on_the_results": {"notes": ["Every transition is moved up by 0.36 eV, which makes the least direct gap 0.82 eV, as in HSE06. The band gap in HSE06 is 0.80 eV, and without phonons nothing is absorbed between the two.", "The transition across r²SCAN+rVV10's least direct gap, at Γ, is weak: its Kane energy 2|p|²/m is 0.03 eV, as a mean over polarisations (0.00 along a, 0.09 along b and 0.00 along c). The first transition at that point whose mean Kane energy is 1 eV or more lies 1.32 eV higher.", "Direct absorption that is under 1 per μm, but can still matter in a thick piece, begins at the least direct gap of 0.82 eV.", "Some polarisation reaches 1 per μm at 0.95 eV, and at 1.48 eV all of them do, a spread of 0.54 eV. By axis, it is first reached at 1.48 eV along a, 1.48 eV along b and 0.95 eV along c. In between, the strongest absorption falls back to 1.1 per μm, at 1.27 eV.", "Up to 8 eV, the mean ε₂, smoothed by 0.1 eV, has peaks of 14 at 2.9 eV and 7.1 at 6.7 eV.", "Light of 589 nm lies above the direct gap, so the index there is the real part of a complex one, which we haven't tested and which can change fast with the wavelength. The mean index doesn't rise from 656 nm to 486, where it is 3.95 and 3.84, so it has no Abbe number.", "Sunlight (AM1.5G) offers 54.6 mA/cm² above the band gap of 0.80 eV, of which a film 500 nm thick on a mirror, with no reflection at its front, absorbs 41.8. With only the radiative loss of a perfect absorber with that gap, a film's efficiency would be 19.6%.", "Spin–orbit coupling, which is left out, narrows the least direct gap by 0.12 eV, and may move the onsets by as much.", "The onsets share the error of HSE06's gap. In our tests on 27 semiconductors to which it gave under 1 eV, HSE06 missed the measured gap by 0.2 eV on average.", "The remaining notes are on the crystal's structure and ground state.", "In r²SCAN+rVV10, a gap as narrow as this crystal's is often half the real one, or less."]}, "run_times": {"this_property": ["HSE06 single point with band energies (18 atoms, 60 k-points, bands at 4 k-points): 63 s on 32 vCPUs (AMD EPYC).", "r²SCAN+rVV10 single point with independent-particle optics (18 atoms, 81 k-points, 240 bands, k·p interpolation between the k-points): 64 s on 16 vCPUs (AMD EPYC).", "r²SCAN+rVV10 single point with independent-particle optics (18 atoms, 81 k-points, 1 k-point for the optics, 44 empty bands): 46 s on 16 vCPUs (AMD EPYC).", "Together these used 63 vCPU-minutes."]}}